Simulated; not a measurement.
{"formula": "Cd2GeSiAs4", "space_group": "I-4", "property": "quasiparticle band gap", "method": {"name": "G₀W₀ from r²SCAN, without phonons or spin–orbit coupling, but for the values that name the coupling", "program": "dft", "known_error": "In our tests on 44 semiconductors without heavy atoms, none an oxide, G₀W₀ from r²SCAN missed the measured band gap by 0.15 eV on average, and was more often too wide."}, "notes": ["Those differ slightly, which adds to the error of any difference between the runs, and can by itself fail a check.", "For the gap with spin–orbit coupling, each band edge is moved as the coupling moves it in r²SCAN.", "The DFT code gives the quasiparticle levels, and our own scripts extrapolate them in plane waves and k-points and interpolate them onto a denser mesh of k-points."], "values": {"band_gap_eV": 1.02, "gap_type": "direct", "valence_top_at": "Γ", "conduction_bottom_at": "Γ", "least_direct_gap_eV": 1.02, "numerical_error_eV": 0.07, "quasiparticle_weight_at_valence_top": 0.76, "quasiparticle_weight_at_conduction_bottom": 0.77, "gap_between_the_same_states_in_r²SCAN_eV": 0.66, "gap_between_the_same_states_with_bare_exchange_eV": 5.5, "band_gap_with_spin_orbit_eV": 0.98, "least_direct_gap_with_spin_orbit_eV": 0.98}, "structure": {"cell": {"a": 5.927, "c": 11.061}, "sites": [["Cd", "2a", 0, 0, 0], ["Cd", "2c", 0, 0.5, 0.25], ["Ge", "2b", 0, 0, 0.5], ["Si", "2d", 0, 0.5, 0.75], ["As", "8g", 0.2158, 0.2557, 0.6278]], "relaxed_in": "r²SCAN+rVV10", "starting_structure": "a calculated one from the Open Quantum Materials Database"}, "ground_state": {"method": "r²SCAN+rVV10", "program": "dft", "energy_above_hull_meV_per_atom": 0, "band_gap_eV": 0.65, "magnetic_order": "none"}, "notes_on_the_results": {"notes": ["G₀W₀ starts from r²SCAN without rVV10, whose gap on this structure is 0.66 eV.", "On 64 k-points, with the screening and the empty bands cut off at 100 eV, G₀W₀'s gap is an unconverged 1.06 eV. Extrapolating the mesh, from 32 and 64 points, changes that by +0.05 eV. Extrapolating the basis, by runs with harder PAW files and cutoffs of up to 260 eV on a coarser mesh, and by a remainder that is fitted to higher cutoffs in small cells, changes it by −0.09 eV. The numerical error is about ±0.07 eV, mostly from the basis."]}, "run_times": {"this_property": ["G₀W₀@r²SCAN quasiparticle energies with their ground state, 2 runs (8 atoms, 500 bands, 100 eV screening cutoff): 13 s (4 k-points) and 47 s (32 k-points) on 4 vCPUs (AMD EPYC).", "G₀W₀@r²SCAN quasiparticle energies with their ground state (8 atoms, 4×4×4 k-mesh, 500 bands, 100 eV screening cutoff): 36 s on 16 vCPUs (AMD EPYC).", "G₀W₀@r²SCAN quasiparticle energies with their ground state, 2 runs (8 atoms, 4 k-points): 63 s (534 bands, 105 eV screening cutoff) and 2.8 min (994 bands, 165 eV screening cutoff) on 4 vCPUs (AMD EPYC).", "G₀W₀@r²SCAN quasiparticle energies with their ground state (8 atoms, 4 k-points, 1,909 bands, 260 eV screening cutoff): 4.1 min on 16 vCPUs (AMD EPYC).", "r²SCAN+rVV10 single point with band energies, 2 runs (8 atoms, 128 k-points): 13 s (bands at 1 k-point) and 14 s (bands at 11 k-points) on 4 vCPUs (AMD EPYC).", "r²SCAN single point, 2 runs (8 atoms): 8 s (4×4×4 k-mesh) and 16 s (200 k-points) on 4 vCPUs (AMD EPYC).", "r²SCAN single point with band energies, 3 runs (8 atoms, 128 k-points): from 12 s (bands at 1 k-point) to 30 s (bands at 97 k-points) on 4 vCPUs (AMD EPYC), summing to 55 s.", "r²SCAN+SOC single point with band energies (8 atoms, 75 k-points, with a search for the band edges over many further k-points): 24 s on 16 vCPUs (AMD EPYC).", "Together these used 1.8 vCPU-hours."]}}